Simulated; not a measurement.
{"formula": "CrS2", "space_group": "P6_3/mmc", "property": "effective masses", "method": {"name": "r²SCAN+rVV10 without spin–orbit coupling or phonons, as the bare bands' conductivity masses, averaged over each edge's carriers at 300 K", "program": "The DFT code and BoltzTraP2 26.3.1"}, "notes": ["A carrier's mass is the harmonic mean over directions.", "The distance to the next band is the least at one k-point, among the states within 0.1 eV of the edge.", "The masses are averaged over magnetic domains.", "The moments are held in their order, which a real crystal may have lost at 300 K. Another order, even of nearly the same energy, can halve or double a heavy mass.", "The magnetic cell is 4 times as large as the crystal's primitive cell. That folds the bands, so the next band can be the same one, brought from another wavevector.", "The remaining notes are on the crystal's structure and ground state.", "Without a U, the gap in r²SCAN+rVV10 of a compound with moments on an open d shell can be several times too narrow.", "r²SCAN+rVV10 can choose the wrong magnetic order, or give one to a crystal that really has none."], "caution": "Some of these results are doubtful; see the notes after them.", "values": {"electron_mass_mₑ": 3.9, "electron_masses_by_direction_mₑ": {"in the ab plane": 2.8, "along c": 15}, "electron_density_of_states_mass_mₑ": 11, "effective_density_of_conduction_states_at_300_K_per_cm3": 8.9e+20, "distance_to_the_next_conduction_band_of_its_spin_eV": 0.0, "hole_mass_mₑ": 5.6, "hole_masses_by_direction_mₑ": {"in the ab plane": 5.5, "along c": 6.0}, "hole_density_of_states_mass_mₑ": 8.9, "effective_density_of_valence_states_at_300_K_per_cm3": 6.7e+20, "distance_to_the_next_valence_band_of_its_spin_eV": 0.0}, "structure": {"cell": {"a": 3.113, "c": 12.157}, "sites": [["Cr", "2b", 0, 0, 0.25], ["S", "4f", "1/3", "2/3", 0.1305]], "relaxed_in": "r²SCAN+rVV10", "starting_structure": "a calculated one from the Alexandria database"}, "ground_state": {"method": "r²SCAN+rVV10", "program": "dft", "energy_above_hull_meV_per_atom": 179, "magnetic_order": "antiferromagnetic"}, "notes_on_the_results": {"notes": ["Two bands of one spin meet at the valence top, to within 5 meV.", "The remaining notes are on the crystal's structure and ground state.", "Another structure of this formula, one from the Materials Project in space group P-3m1, lies 58 meV per atom below the crystal.", "A non-collinear magnetic order, of which none was calculated, is likely to be lower.", "In its magnetic order, a distortion strains the crystal by up to 0.4%, which is averaged out in the structure that is given."], "on_the_method": {"known_error": "We have no test on magnets or on bands as narrow as its electrons' and holes', whose masses depend strongly on the functional, and whose real carriers often hop as small polarons."}}, "run_times": {"this_property": ["r²SCAN+rVV10 single point with band energies, 7 runs (24 atoms, 108 k-points, spin-polarised): from 14 s (bands at 2 k-points) to 85 s (bands at 320 k-points) on 16 vCPUs (AMD EPYC), summing to 6.1 min.", "BoltzTraP2, band interpolation and Boltzmann transport (24 atoms, 20 bands, 600 irreducible k-points): 24 s on 4 vCPUs (AMD EPYC).", "Together these used 99 vCPU-minutes."]}}